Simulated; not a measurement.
{"series": "Loss of X from SnMe2X2 as a radical, in the gas", "what_changes": "the ligand X", "about": "These values are gathered from the members' own records, and the series may have further members that aren't given here. A pair of members is compared in the methods that have both. The methods disagree on it if two put it in opposite orders, each by more than any stated margin, and it's otherwise too close to tell if one is within that margin. Signs are counted likewise. A percentage is null where the mean size is within the margin. Agreement between methods doesn't show that they're right.", "quantities": [{"quantity": "the reaction's enthalpy at 298 K, in kJ/mol", "methods_and_checks": ["Single points, in Gaussian bases, on PBE0-D3(BJ) structures, with shared vibrational and spin–orbit terms. CCSD(T) is in a triple-zeta basis, with MP2's correction to quadruple zeta. A member may never have been made. The check that follows covers only the members that are marked as within it. On 36 measured main-group bond enthalpies (nearly all to H, halogens or alkyls, and none of them to Ga or In), ωB97M-V is off by a mean of 10 kJ/mol (3.1%), and passes the marks that were set beforehand."], "members": [{"member": "SnH2Me2 (X = H)", "note": "It's within the check.", "ωB97M-V": 319.5, "PBE0-D3(BJ)": 307.9, "r²SCAN-D4": 307.9, "ωB97M(2)": 321.8, "CCSD(T)": 322.3}, {"member": "SnMe2F2 (X = F)", "note": "It's within the check.", "ωB97M-V": 506.4, "PBE0-D3(BJ)": 492.5, "r²SCAN-D4": 501.0, "ωB97M(2)": 508.8, "CCSD(T)": 508.2}, {"member": "SnMe2Cl2 (X = Cl)", "note": "It's within the check.", "ωB97M-V": 396.3, "PBE0-D3(BJ)": 391.0, "r²SCAN-D4": 389.7, "ωB97M(2)": 397.6, "CCSD(T)": 391.8}, {"member": "SnMe2(NH2)2 (X = NH2, amido)", "ωB97M-V": 316.5, "PBE0-D3(BJ)": 302.9, "r²SCAN-D4": 289.4, "ωB97M(2)": 323.3, "CCSD(T)": 318.3}, {"member": "SnMe2(NMe2)2 (X = NMe2, dimethylamido)", "ωB97M-V": 252.7, "PBE0-D3(BJ)": 234.7, "r²SCAN-D4": 214.5, "ωB97M(2)": 261.6, "CCSD(T)": 261.4}, {"member": "SnMe2(OH)2 (X = OH, hydroxo)", "ωB97M-V": 396.4, "PBE0-D3(BJ)": 382.7, "r²SCAN-D4": 380.8, "ωB97M(2)": 403.9, "CCSD(T)": 401.5}, {"member": "SnMe2(OMe)2 (X = OMe, methoxo)", "ωB97M-V": 332.8, "PBE0-D3(BJ)": 315.1, "r²SCAN-D4": 308.6, "ωB97M(2)": 343.5, "CCSD(T)": 346.7}], "agreement": {"margin": 4.0, "all methods": {"on_each_member's_sign": {"agree": 7, "disagree": 0}, "on_each_pair's_order": {"agree": 18, "disagree": 1, "too_close_to_tell": 2}}, "PBE0-D3(BJ) against ωB97M-V": {"on_each_member's_sign": {"agree": 7, "disagree": 0}, "on_each_pair's_order": {"agree": 19, "disagree": 0, "too_close_to_tell": 2}, "mean_difference": -13.4, "mean_absolute_difference_as_percent_of_the_mean_size": 3.7, "mean_absolute_difference_in_changes_between_members_as_percent_of_their_mean_size": 5.1}, "r²SCAN-D4 against ωB97M-V": {"on_each_member's_sign": {"agree": 7, "disagree": 0}, "on_each_pair's_order": {"agree": 18, "disagree": 0, "too_close_to_tell": 3}, "mean_difference": -18.4, "mean_absolute_difference_as_percent_of_the_mean_size": 5.1, "mean_absolute_difference_in_changes_between_members_as_percent_of_their_mean_size": 15.2}, "ωB97M(2) against ωB97M-V": {"on_each_member's_sign": {"agree": 7, "disagree": 0}, "on_each_pair's_order": {"agree": 19, "disagree": 0, "too_close_to_tell": 2}, "mean_difference": 5.7, "mean_absolute_difference_as_percent_of_the_mean_size": 1.6, "mean_absolute_difference_in_changes_between_members_as_percent_of_their_mean_size": 4.7}, "CCSD(T) against ωB97M-V": {"on_each_member's_sign": {"agree": 7, "disagree": 0}, "on_each_pair's_order": {"agree": 19, "disagree": 0, "too_close_to_tell": 2}, "mean_difference": 4.23, "mean_absolute_difference_as_percent_of_the_mean_size": 1.5, "mean_absolute_difference_in_changes_between_members_as_percent_of_their_mean_size": 7.2}}}, {"quantity": "the length of the bond that breaks, in Å", "methods_and_checks": ["Relaxed in PBE0-D3(BJ), in the DFT code. On 33 measured gas-phase bond lengths, PBE0-D3(BJ) is off by a mean of 0.009 Å (0.5%), and passes the marks that were set beforehand."], "members": [{"member": "SnH2Me2 (X = H)", "PBE0-D3(BJ)": 1.717}, {"member": "SnMe2F2 (X = F)", "PBE0-D3(BJ)": 1.925}, {"member": "SnMe2Cl2 (X = Cl)", "PBE0-D3(BJ)": 2.337}, {"member": "SnMe2(NH2)2 (X = NH2, amido)", "PBE0-D3(BJ)": 2.045}, {"member": "SnMe2(NMe2)2 (X = NMe2, dimethylamido)", "PBE0-D3(BJ)": 2.043}, {"member": "SnMe2(OH)2 (X = OH, hydroxo)", "PBE0-D3(BJ)": 1.976}, {"member": "SnMe2(OMe)2 (X = OMe, methoxo)", "PBE0-D3(BJ)": 1.974}]}]}